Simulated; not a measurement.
{"formula": "Sr3MgGeN4", "space_group": "Pnna", "property": "vacancy", "of": {"defect": "Ge vacancy", "charge": 0}, "method": {"name": "r²SCAN supercell, relaxed in a fixed cell", "program": "dft", "known_error": "In 25 pure metals the vacancy's energy was 0.3 eV from the measured one on average and up to 1.1 eV off, and five vacancies other than O's in compounds with a gap were 0.2 to 1.1 eV too low; no alloy or metallic compound was checked, and of magnetic compounds only two oxides, whose O vacancies were 0.3 and 0.9 eV too high."}, "notes": ["It is in a supercell of 72 atoms that repeats every 11.3 Å.", "In the compound the chemical potential of Ge is at most its element's, and wherever it is lower, the vacancy costs less by as much.", "Only the neutral defect was calculated, though in a crystal with a gap a charged one may cost less.", "The remaining notes are on the crystal's structure and ground state.", "The gap in r²SCAN is typically 20 to 30% too narrow, by our tests."], "values": {"formation_energy_with_its_atom_put_in_its_element_eV": 5.37, "the_same_with_no_atom_moved_eV": 8.09, "element_as": "Ge (space group Fd-3m)", "change_of_net_moment_muB": 2.0}, "structure": {"cell": {"a": 5.94, "b": 10.328, "c": 9.613}, "sites": [["Sr", "4c", 0.25, 0, 0.0925], ["Sr", "8e", 0.1127, 0.1532, 0.4094], ["Mg", "4d", 0.6576, 0.25, 0.25], ["Ge", "4c", 0.25, 0, 0.7681], ["N", "8e", 0.0152, 0.0839, 0.6641], ["N", "8e", 0.1175, 0.6364, 0.6284]], "relaxed_in": "r²SCAN", "starting_structure": "a measured one from the Crystallography Open Database"}, "ground_state": {"method": "r²SCAN", "program": "dft", "energy_above_hull_meV_per_atom": 0, "magnetic_order": "none"}, "notes_on_the_results": {"notes": ["Relaxing moves the nearest atoms: 4 N by between 0.79 Å inwards and 0.59 Å outwards. The distances that shorten by 0.4 Å or more, to under 3.6 Å, are 1 N–N from 3.23 to 1.27 Å, 2 Mg–Sr from 3.85 to 3.39 Å, 2 N–Sr from 4.03 to 3.09 Å and 2 Mg–N from 4.16 to 3.27 Å.", "The crystal's gap in r²SCAN is 1.98 eV, and the vacancy leaves 3.0 electrons in it, about 0.5 eV above the valence band. Further filled levels lie up to about 0.2 eV above the valence band.", "A learned potential (PET-OMat) gave DFT its first guess. It also pushed the atoms around this vacancy to look for other minima, and the lowest that it reached in that way led DFT to a higher form. Eight further starting structures for DFT had a new bond or two between the vacancy's anions, or one anion moved into the empty site. One of the first kind gave the lowest form. Also relaxed: the same site from a starting structure with bonded anions, 0.16 eV higher (its largest move is N's 2.92 Å, its shortest new contact is N–N at 1.26 Å and its highest filled level lies about 0.6 eV above the valence band); the same site from a pushed guess, 0.32 eV higher (its largest move is N's 2.16 Å, its shortest new contact is N–N at 1.40 Å and its highest filled level lies about 1.2 eV above the valence band); the same site from a starting structure with an anion in the empty site, 0.55 eV higher (its largest move is N's 2.04 Å, its shortest new contact is N–N at 1.34 Å and its highest filled level lies about 1.3 eV above the valence band); the same site from a starting structure with bonded anions, 0.88 eV higher; the same site from a starting structure with bonded anions, 1.15 eV higher; the same site from the undistorted crystal, 1.69 eV higher; the same site from a starting structure with bonded anions, 2.62 eV higher."]}, "run_times": {"this_property": ["The learned potential PET-OMat, relaxations of a supercell with a vacancy (71 atoms, 1 defect position): 47 s on 16 vCPUs (AMD EPYC).", "r²SCAN relaxation in a fixed cell, 17 runs (4 k-points): from 22 s (71 atoms, 7 steps) to 1.8 min (71 atoms, 23 steps) on 16 vCPUs, summing to 16 min.", "r²SCAN single point, 31 runs (71 atoms, spin-polarised): from 13 s to 2.8 min (both of those: 4 k-points) on 16 vCPUs, summing to 23 min.", "r²SCAN single point, 2 runs (36 atoms): 21 s (8 k-points) and 38 s (32 k-points) on 4 vCPUs (Intel Xeon).", "Together these used 11 vCPU-hours.", "Its runs, timed or not, include those on the perfect crystal, but not any shared ones behind its element's energy."]}}